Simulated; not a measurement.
{"defect": "N in place of O", "place": "0.3 Å into the amorphous SiO₂ from interface 2, Si₃N₄ under SiO₂", "stack": "SiO₂ on Si₃N₄", "series": ["N on the O site of amorphous SiO₂ in a stack of SiO₂ on Si₃N₄, by its depth at interface 2, Si₃N₄ under SiO₂"], "model": "The clean cell has 264 atoms and is 11.3 × 11.3 Å in the plane. It repeats 14 Å of amorphous Si₃N₄ and 12 Å of amorphous SiO₂, with no vacuum. The two glasses are one small, fully bonded network, of about 2.8 g/cm³ in the nitride and 2.3 in the oxide. 7% of the nitride's atoms are H, which its band edges and permittivity leave out. The cell is one of 48 networks that were annealed by switching bonds under a model of springs, with 11 H atoms on chosen sorts of site. The learned potential PET-MAD relaxed the lowest, and r²SCAN chose among eight for a low energy, a clean gap and a usual density. The cell was aged until 47 anneals and pushes with PET-MAD proposed nothing that r²SCAN put 0.01 eV lower. r²SCAN then relaxed its atoms and its period. A real interface has many local structures, and this is only one.", "method": "Plane-wave PAW DFT in our DFT code, with waves that fade out about a cutoff of 510 eV and end at 561, the one k-point (¼, ¼, ¼) and 0.01 eV of Gaussian smearing. The meta-GGA r²SCAN and the screened hybrid HSE06 each relaxed all the atoms, at a fixed lattice. The learned potential PET-MAD, which knows no charge, relaxed 50 starts near this site and proposed 13 forms. Rough neutral single points, and then the relaxed states' orbitals, suggested which charges could be stable with the Fermi level between about -1.6 and 5.1 eV on HSE06's scale below. No charge past ±4 was tried, nor past ±2 in a cell that differs from the clean one only by an O atom or an added H. r²SCAN relaxed the likeliest forms, and some that were built by rule, with the charge +2, +1, 0 or −1. In each charge that it held, it also relaxed any new form among the lowest two that another learned potential found from those forms and 32 or more distortions. That search had two rounds, whose starts and forms are counted together, repeats included. The second had more and other distortions, and handed up to twice as many forms to r²SCAN. HSE06 relaxed the lowest of them and further starts, with the charge +1, 0 or −1. Each charge's lowest state was then solved again, in every functional, with a free spin and a search for lower electronic states. A charge counts only if it stays at the defect. Its periodic images are removed by this study's own solution of Komsa and Pasquarello's model, with a Gaussian charge and a fitted dipole between layers of calculated permittivity, lined up at the far atoms. As a check, HSE06 relaxed each state again in a cell of twice the area, without that search. A layer's band edges are calculated apart, in the same functional on a k-mesh, and lined up by the potential at its inner atoms. They are the bulk material's, and lack a thin layer's confinement, though a monolayer's are those of the lone sheet. A crystal's have r²SCAN's shift from spin–orbit coupling, which nothing else has, and a glass's lie in the tails of its bands. No energy has vibrations or temperature.", "known_errors": "Against 10 measured levels of dangling bonds at Si and SiC under SiO₂, HSE06 was 0.58 eV off on average (28% of the gap). That failed our check, as it did no better between like cases than predicting no change. On Si its +1/0 levels were on average 0.31 eV too low (28%), and its 0/−1 levels 0.13 eV too high (12%). On SiC those of a C adatom over a second-layer C, which may not be the measured centre, were 2.01 eV too high (62%). Against 46 measured levels of main-group defects in bulk crystals, placed in the middle of such stacks' channels, HSE06 gave a value for 43, and was 0.13 eV off on average (7% of the gap). That missed our marks, but beat predicting no change between like cases. Against 24 measured levels of transition metals placed likewise, HSE06 was 0.18 eV off on average (13% of the gap). That passed our check. Against 9 measured levels in insulators, which are less surely assigned, HSE06 gave a value for 7, and was 0.54 eV off on average (8% of the insulator's calculated gap), mostly too low. That missed our marks, but beat predicting no change between like cases. Against 36 measured valence offsets at insulators, HSE06 was 0.73 eV off on average (36% of their size), mostly too low. That missed our marks, but beat predicting no change between like cases. HSE06's isotropic hyperfine couplings were a median of 22% from 9 measured ones. That missed our marks, but beat predicting no change between like cases. This stack's HSE06 barrier for holes from amorphous Si₃N₄ into amorphous SiO₂, as a mean over its interfaces, is 0.28 eV (11%) under one laboratory's measurement. At the nitride's K centre (a dangling bond on Si with three N behind it), HSE06 had the neutral's spin on that Si, as measured, at 6 of 6 sites, and the measured negative U at 2 of 6 sites (with no value at 1). The mean of its two levels was 1.22 eV too low (27% of the gap). This is no independent check. A 4×4 k-mesh moved r²SCAN's formation energies of seven defects by up to 0.03 eV (about 1%) in a stack on Si that is 12 Å wide, and a Si vacancy's by 0.18 eV (about 5%) in one of 11 Å. The search for forms had one round unless the method says two, and it can miss a lower one, above all in a glass. After one round, a harder search put some charge over 0.1 eV lower in r²SCAN in 18 of 70 random defects, by 0.55 eV on average (19% of those formation energies) and up to 1.3. After two, a third round did so in 8 of 50 others, by 0.47 eV on average (23% of those formation energies) and up to 1.0. A state with fewer than two unpaired electrons had our DFT code's light search for lower electronic states, and its standard one lowered none of 180 such states. In 139 defects, VASP's r²SCAN levels on the same structures differed by 0.02 eV on average (0.8% of the first layer's HSE06 gap).", "notes": ["The defect may have further levels in its own layer's wider gap, since a charge whose orbital lies in the bands of amorphous Si₃N₄ can't be kept on it here.", "At a level outside the gap of amorphous Si₃N₄, one of the two charges would in time give its carrier to those bands. It stays at the defect here, since this thin cell's gap is wider or its own atoms hold it."], "conventions": "Edges, levels and orbitals count from each functional's own valence edge of amorphous Si₃N₄, where that layer comes nearest to the defect. A formation energy has the Fermi level there, and exchanges atoms with N₂ molecules and O₂ molecules. Atoms keep their numbers in the clean stack. The near atoms' places count from the defect's centre, with z across the layers. Each is at its periodic image nearest that, so a bond may cross the cell's edge. An IAO charge is an atom's charge in our DFT code's intrinsic atomic orbitals. A distortion includes any shift of whole layers against each other, which so small a cell can exaggerate.", "the_site_in_the_clean_stack_in_HSE06": {"atoms": [{"atom": "O192", "bonds_angstrom": ["Si 1.594", "Si 1.621"], "bond_angles_degrees": [125.7], "iao_charge": -0.9}]}, "band_edges_eV": {"HSE06": {"amorphous Si₃N₄": {"valence": 0.0, "conduction": 4.44}, "amorphous SiO₂": {"valence": -2.33, "conduction": 5.14}}, "HISS": {"amorphous Si₃N₄": {"valence": 0.0, "conduction": 5.27}, "amorphous SiO₂": {"valence": -2.54, "conduction": 6.0}}, "TASK": {"amorphous Si₃N₄": {"valence": 0.0, "conduction": 4.51}, "amorphous SiO₂": {"valence": -2.29, "conduction": 6.21}}, "r²SCAN": {"amorphous Si₃N₄": {"valence": 0.0, "conduction": 3.55}, "amorphous SiO₂": {"valence": -2.11, "conduction": 4.26}}}, "lowest held charges as the Fermi level rises through the gap of amorphous Si₃N₄": {"HSE06": ["0", "−1"], "HISS": ["0", "−1"], "TASK": ["0", "−1"], "r²SCAN": ["−1"]}, "charge_transition_levels": [{"charges": "+1/0", "eV": {"HSE06": -1.12, "HISS": -0.85, "TASK": -2.18, "r²SCAN": -1.99}, "against amorphous Si₃N₄": {"under the valence edge": ["HSE06", "HISS", "TASK", "r²SCAN"]}, "in_HSE06": {"both_charges_can_be_the_lowest": true, "mass_weighted_distortion_angstrom_root_u": 11.3, "note": "The two charges differ in their bonds, so the distortion and any relaxation energy include that rebonding, which may have a barrier.", "from the edges of amorphous Si₃N₄, eV": {"over_valence": -1.12, "under_conduction": 5.56}, "from the edges of amorphous SiO₂, eV": {"over_valence": 1.21, "under_conduction": 6.26}, "at the fixed atoms of charge +1": {"vertical_level_eV": 4.33, "relaxation_energy_eV": 5.45}, "eV in a cell of twice the area": -1.06}}, {"charges": "0/−1", "eV": {"HSE06": 0.45, "HISS": 1.01, "TASK": 0.05, "r²SCAN": -0.1}, "against amorphous Si₃N₄": {"in the gap": ["HSE06", "HISS", "TASK"], "under the valence edge": ["r²SCAN"]}, "in_HSE06": {"both_charges_can_be_the_lowest": true, "mass_weighted_distortion_angstrom_root_u": 6.4, "note": "The two charges differ in their bonds, so the distortion and any relaxation energy include that rebonding, which may have a barrier.", "from the edges of amorphous Si₃N₄, eV": {"over_valence": 0.45, "under_conduction": 4.0}, "from the edges of amorphous SiO₂, eV": {"over_valence": 2.78, "under_conduction": 4.69}, "at the fixed atoms of charge 0": {"vertical_level_eV": 2.61, "relaxation_energy_eV": 2.16}, "eV in a cell of twice the area": 0.47}}], "U = E(q+1) + E(q−1) − 2E(q), in eV, by q": {"0": {"HSE06": 1.57, "HISS": 1.85, "TASK": 2.23, "r²SCAN": 1.89}}, "charge_states": [{"charge": "+1", "formation_energy_eV": {"HSE06": 6.45, "HISS": 6.33, "r²SCAN": 7.22}, "in_HSE06": {"net_spin_moment_mu_B": 0, "atoms": [{"atom": "N265", "bonds_angstrom": {"O231": 1.457, "Si137": 1.766, "Si112": 1.782}, "bond_angles_degrees": [94.7, 129.4, 133.6], "iao_charge": -0.66}, {"atom": "Si137", "bonds_angstrom": {"O223": 1.593, "O203": 1.598, "O263": 1.617, "N265": 1.766}, "bond_angles_degrees": [105.3, 108.4, 109.1, 111.0, 111.4, 111.6], "iao_charge": 1.78, "iao_charge_in_the_clean_stack": 1.82}, {"atom": "O231", "bonds_angstrom": {"N265": 1.457, "Si153": 1.6}, "bond_angles_degrees": [115.6], "iao_charge": -0.55, "iao_charge_in_the_clean_stack": -0.9}], "new_bonds_angstrom": {"Si112–N265": 1.78, "Si137–N265": 1.77, "Si153–O228": 1.77, "O231–N265": 1.46}, "broken_bonds_angstrom": {"Si137–O231": 2.38}, "largest_move_of_a_host_atom_angstrom": {"within 5 Å": 1.0, "beyond": 0.44}, "included_correction_for_periodic_images_eV": 0.16, "near_atoms_angstrom": {"N265": [-1.16, -0.28, -0.15], "Si112": [-0.26, -0.31, 1.39], "O231": [-1.27, 0.69, -1.23], "O261": [1.33, 1.69, 0.88], "N17": [1.41, -0.63, 1.8], "Si153": [-1.18, 2.23, -0.79], "Si137": [-1.83, -1.62, -1.09], "O208": [-1.02, -1.66, 1.9], "N41": [-0.83, 0.8, 2.56], "Si119": [2.52, 0.64, 1.29], "O223": [-0.73, -1.93, -2.2], "O238": [0.25, 2.79, -1.18], "N20": [-1.7, 2.5, 0.75], "O204": [0.63, 0.2, -3.11], "Si180": [1.26, 3.09, 0.07], "O198": [3.38, 0.57, -0.12], "O263": [-2.05, -2.88, -0.1], "O203": [-3.23, -1.21, -1.74]}}, "change of HSE06's formation energy in a cell of twice the area, eV": -0.05}, {"charge": "0", "formation_energy_eV": {"HSE06": 5.33, "HISS": 5.48, "r²SCAN": 5.23}, "in_HSE06": {"net_spin_moment_mu_B": 1, "atoms": [{"atom": "N265", "bonds_angstrom": {"Si112": 1.686, "Si153": 1.697}, "bond_angles_degrees": [116.2], "iao_charge": -0.79}], "new_bonds_angstrom": {"Si112–N265": 1.69, "Si153–N265": 1.7}, "largest_move_of_a_host_atom_angstrom": {"within 5 Å": 0.11, "beyond": 0.03}, "hirshfeld_spins": {"N265": 0.7}, "hyperfine_couplings_MHz": [{"atom": "N265", "isotope": "N-14", "isotropic": 21.0, "principal_values": [-18.4, -17.8, 99.3]}, {"atom": "O261", "isotope": "O-17", "isotropic": -26.2, "principal_values": [-49.8, -14.4, -14.3]}, {"atom": "Si153", "isotope": "Si-29", "isotropic": 35.9, "principal_values": [35.0, 36.0, 36.7]}, {"atom": "Si112", "isotope": "Si-29", "isotropic": 30.3, "principal_values": [27.6, 31.3, 32.0]}], "localised_orbitals": [{"eV": 1.94, "spin": "down", "filling": 0.0, "share_on_the_near_atoms": 0.97, "largest_shares": {"N265": 0.67}}], "included_correction_for_periodic_images_eV": 0.0, "near_atoms_angstrom": {"N265": [0.0, 0.0, 0.0], "Si112": [0.0, -0.33, 1.65], "Si153": [-0.96, 1.31, -0.5], "O231": [-2.08, 0.35, -1.23], "O261": [1.47, 1.71, 1.07], "O238": [0.13, 2.4, -1.09], "O208": [-0.94, -1.61, 1.97], "N17": [1.61, -0.64, 2.11], "Si137": [-2.13, -1.31, -1.39], "N41": [-0.78, 0.79, 2.67], "N20": [-1.69, 2.32, 0.68], "O223": [-0.89, -1.77, -2.28], "Si119": [2.64, 0.62, 1.42], "O263": [-2.04, -2.37, -0.18], "O204": [0.45, 0.33, -3.12], "Si180": [1.17, 2.96, 0.05], "O198": [3.41, 0.54, -0.05]}}, "change of HSE06's formation energy in a cell of twice the area, eV": 0.0}, {"charge": "−1", "formation_energy_eV": {"HSE06": 5.77, "HISS": 6.48, "r²SCAN": 5.12}, "in_HSE06": {"net_spin_moment_mu_B": 0, "atoms": [{"atom": "N265", "bonds_angstrom": {"Si112": 1.658, "Si153": 1.695, "Si137": 1.831}, "bond_angles_degrees": [94.6, 122.8, 134.7], "iao_charge": -1.15}], "new_bonds_angstrom": {"Si112–N265": 1.66, "Si137–N265": 1.83, "Si153–N265": 1.7}, "largest_move_of_a_host_atom_angstrom": {"within 5 Å": 0.5, "beyond": 0.33}, "localised_orbitals": [{"eV": -0.24, "spin": "both", "filling": 1.0, "share_on_the_near_atoms": 0.58, "largest_shares": {"N265": 0.24, "N41": 0.14, "N48": 0.07, "N17": 0.06}}], "included_correction_for_periodic_images_eV": 0.16, "near_atoms_angstrom": {"N265": [-0.68, -0.17, 0.01], "Si112": [-0.15, -0.39, 1.56], "Si153": [-1.07, 1.36, -0.62], "Si137": [-1.8, -1.08, -1.11], "O261": [1.41, 1.71, 1.06], "N17": [1.51, -0.67, 1.97], "O238": [0.14, 2.37, -1.09], "O231": [-2.0, 0.68, -1.74], "N41": [-0.8, 0.79, 2.63], "O208": [-0.98, -1.67, 2.17], "O223": [-0.82, -1.74, -2.22], "Si119": [2.56, 0.61, 1.38], "N20": [-1.73, 2.35, 0.64], "O263": [-1.9, -2.48, -0.1], "Si180": [1.15, 2.95, 0.05], "O204": [0.59, 0.29, -3.13], "O198": [3.37, 0.54, -0.06]}}, "change of HSE06's formation energy in a cell of twice the area, eV": 0.02, "higher_forms_without_the_electronic_search": {"r²SCAN": [{"eV_higher": 0.08, "net_spin_moment_mu_B": 0, "new_bonds_angstrom": {"Si112–N265": 1.7, "Si137–N265": 1.77, "Si153–N265": 1.75}, "broken_bonds_angstrom": {"Si137–O231": 2.66}}]}}], "to_add_to_HSE06's_formation_energies_eV": {"with N from amorphous Si₃N₄ that is in equilibrium with the element Si": 1.57, "with O from amorphous SiO₂ that is in equilibrium with the element Si": -4.29}, "charges_tried_and_not_held": {"r²SCAN": {"+2": "a hole lay in the stack's own filled states, wholly or in part"}}, "agreement_of_the_functionals": {"formation_energies_of_one_sign": "3 of 3"}, "run_times": ["r²SCAN relaxation in our DFT code, 14 runs (264 atoms): 37 to 890 s each on 16 vCPUs (AMD EPYC, Intel Xeon, Intel Xeon 6975P-C).", "search of the defect's forms with the learned potential PET-MAD, 2 runs (264 atoms): 193 to 316 s each on 16 vCPUs (AMD EPYC, Intel Xeon).", "r²SCAN single point with a search for lower states in our DFT code (264 atoms): 89 s on 16 vCPUs (AMD EPYC).", "r²SCAN rough single points on the proposed forms in our DFT code, 4 runs (264 atoms): 83 to 172 s each on 16 vCPUs (AMD EPYC 9755, Intel Xeon 6975P-C, Intel Xeon Platinum 8488C).", "relaxations with a learned potential, and not DFT, 6 runs (264 atoms): 4 to 12 s each on one shared H100.", "r²SCAN relaxation in our DFT code, 3 runs (264 atoms): 12 to 17 s each on one H100.", "r²SCAN single point with a search for lower states in our DFT code, 4 runs (264 atoms): 11 to 21 s each on one H100.", "HSE06 relaxation in our DFT code (264 atoms): 22 s on one H200.", "HSE06 single point with a search for lower states in our DFT code (264 atoms): 29 s on one H200.", "HSE06 relaxation in our DFT code, 7 runs (264 to 528 atoms): 15 to 53 s each on one H100.", "HSE06 single point with a search for lower states in our DFT code, 5 runs (264 atoms): 29 to 92 s each on one H100.", "HISS single point with a search for lower states in our DFT code, 2 runs (264 atoms): 42 to 47 s each on one H100.", "HISS single point with a search for lower states in our DFT code (264 atoms): 62 s on one H200.", "HISS single point with a search for lower states in our DFT code (264 atoms): 874 s on 32 vCPUs (Intel Xeon).", "TASK single point with a search for lower states in our DFT code, 3 runs (264 atoms): 11 to 16 s each on one H100.", "TASK single point with a search for lower states in our DFT code (264 atoms): 92 s on 16 vCPUs (AMD EPYC).", "HSE06 relaxation in our DFT code (528 atoms): 490 s on 60 vCPUs (Intel Xeon)."]}